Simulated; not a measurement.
{"formula": "Cs3AsS4", "space_group": "I-43m", "property": "spin–orbit splittings at the band edges", "method": {"name": "r²SCAN with spin–orbit coupling", "program": "dft", "known_error": "In our tests on 11 semiconductors with no atom heavier than tellurium, r²SCAN's split-off energies were typically 5% under the measured ones (in Carrier and Wei, arXiv:cond-mat/0403409), while its gaps are usually too narrow, and its spin splittings have had only one test against measurement (Sakano et al., arXiv:1205.3005)."}, "notes": ["The bands, and so the gap, were made self-consistent with spin–orbit coupling, with no atom moved.", "The remaining notes are on the crystal's structure and ground state.", "The gap in r²SCAN+rVV10 is typically 20 to 30% too narrow, by our tests."], "caution": "The crystal's structure or ground state is in some doubt; see the notes after the results.", "values": {"r²SCAN_gap_without_the_coupling_eV": 2.66, "r²SCAN_gap_with_the_coupling_eV": 2.65, "valence_top_at": "H", "conduction_bottom_at": "H", "valence_split_off_energy_eV": 0.031, "valence_spin_splitting_meV": 0, "conduction_spin_splitting_meV": 0, "conduction_spin_splitting_coefficient_α_eV_Å": "under 0.05"}, "structure": {"cell": {"a": 8.269}, "sites": [["Cs", "6b", 0, 0.5, 0.5], ["As", "2a", 0, 0, 0], ["S", "8c", 0.1528, 0.1528, 0.1528]], "relaxed_in": "r²SCAN+rVV10", "starting_structure": "a calculated one, made by putting other elements into a structure from the Materials Project or the Crystallography Open Database and relaxing it with the learned potential PET-OMat"}, "ground_state": {"method": "r²SCAN+rVV10", "program": "dft", "energy_above_hull_meV_per_atom": 78, "magnetic_order": "none"}, "notes_on_the_results": {"notes": ["Without the coupling, the valence edge at H is a threefold level. With it, the edge there is fourfold, counting spins, and a twofold level lies 31 meV lower, which is the split-off energy.", "Without the coupling, the conduction edge isn't a threefold level that lies clear of the other bands, so it gets no split-off energy.", "Spins at the valence edge: the band's two branches lie within 1 meV of each other. At H the level is fourfold, or nearly, so no one linear coefficient describes it.", "Spins at the conduction edge: the band's two branches lie within 1 meV of each other. Near H they have no splitting that is linear in k, or one with a coefficient under 0.05 eV Å.", "The remaining notes are on the crystal's structure and ground state.", "The crystal lies 78 meV per atom above another structure of this formula, one from Alexandria in space group Pnma."]}, "run_times": {"this_property": ["r²SCAN single point, 2 runs (8 atoms): 6 s (6×6×6 k-mesh) and 7 s (32 k-points) on 4 vCPUs (AMD EPYC).", "r²SCAN single point with band energies, 2 runs (8 atoms, 32 k-points): 5 s (bands at 4 k-points) and 8 s (bands at 19 k-points) on 4 vCPUs (AMD EPYC).", "r²SCAN+SOC single point with band energies (8 atoms, 32 k-points, with a search for the band edges over many further k-points): 24 s on 16 vCPUs (Intel Xeon).", "Together these used 8.1 vCPU-minutes."]}}